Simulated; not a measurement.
{"series": "A film of polar (Pca2₁) Hf₀.₅Zr₀.₅O₂ (001), 8 cation planes thick, between Mo(110) electrodes", "what_changes": "the film's strain in its plane", "about": "These values are gathered from the members' own records, and the series may have further members that aren't given here. A pair of members is compared in the methods that have both. The methods disagree on it if two put it in opposite orders, each by more than any stated margin, and it's otherwise too close to tell if one is within that margin. Signs are counted likewise. A percentage is null where the mean size is within the margin. Agreement between methods doesn't show that they're right.", "quantities": [{"quantity": "the electron barrier at the top electrode, with the polarisation pointing towards it, with HSE06's band edges, in eV", "methods_and_checks": ["Each is a shorted, periodic stack at 0 K, relaxed in r²SCAN+rVV10 in VASP from one domain, with interfaces that the learned potential PET-MAD proposed. The other methods are single points on that structure. The electrodes are strained onto the film, by amounts and in cells that can differ between members. An alloy is one ordered arrangement. A stack with an electrode of pure Fe, Co or Ni has collinear spin, and any other has no spin, even if it's magnetic. A barrier is the distance from the Fermi level to the film's band edge, extrapolated to its outermost cations along the straight line of the electrostatic potential at its middle's atoms, whose slope is the field. In a polar (001) fluorite that line is fitted with a tail from each face, which falls to 31% a plane, so its field is the one that the middle would have without the faces' distortions. The values with HSE06's edges are r²SCAN+rVV10's, moved by HSE06's shift of the edge in the film's bulk, so for one bulk their changes are r²SCAN+rVV10's own. These ideal interfaces miss our marks against measured ones, which are rough, oxidised and full of defects. Our 52 barriers with HSE06's edges are a mean of 0.6 eV (28%) off, counting three that we couldn't calculate as wholly wrong, and their changes between electrodes 0.47 eV (94%), with 71% of signs right. In GaN the Fermi level always came out too near the valence band, by up to 1.2 eV. In our own tests, HSE06 in the whole stack differed from its edges alone by a mean of 0.15 eV, and by up to 0.7 (25%). An electrode twice as thick moved two stacks' barriers by up to 0.07 eV (3%), and Quantum ESPRESSO matched VASP's PBEsol barriers to a mean of 0.01 eV (under 1%). Faces of nearly the same energy can have very different barriers, and the search can miss a lower one. Between HfO₂, Hf₀.₅Zr₀.₅O₂ and ZrO₂ on one electrode, beyond the usual shift between those films, 30% of the barriers differed by over 0.25 eV (14% of their mean), and the worst by 2.5 eV, which can reverse the change on switching. So such a difference may come from the face that was found, and not from the film or electrode."], "members": [{"member": "at −2% strain", "HSE06's edges on r²SCAN+rVV10's line-up": 2.5}, {"member": "at −1% strain", "HSE06's edges on r²SCAN+rVV10's line-up": 2.44}, {"member": "at the polar bulk's lattice", "note": "The film is reconstructed at the face that the polarisation points towards, which can move a barrier by several tenths of an eV.", "HSE06's edges on r²SCAN+rVV10's line-up": 1.92}, {"member": "at +1% strain", "note": "The film is reconstructed at the face that the polarisation points towards, which can move a barrier by several tenths of an eV.", "HSE06's edges on r²SCAN+rVV10's line-up": 1.72}, {"member": "at +2% strain", "note": "The film is reconstructed at the face that the polarisation points towards, which can move a barrier by several tenths of an eV.", "HSE06's edges on r²SCAN+rVV10's line-up": 2.01}]}, {"quantity": "the electron barrier at the top electrode, with the polarisation pointing towards it, in eV", "methods_and_checks": ["Each is a shorted, periodic stack at 0 K, relaxed in r²SCAN+rVV10 in VASP from one domain, with interfaces that the learned potential PET-MAD proposed. The other methods are single points on that structure. The electrodes are strained onto the film, by amounts and in cells that can differ between members. An alloy is one ordered arrangement. A stack with an electrode of pure Fe, Co or Ni has collinear spin, and any other has no spin, even if it's magnetic. A barrier is the distance from the Fermi level to the film's band edge, extrapolated to its outermost cations along the straight line of the electrostatic potential at its middle's atoms, whose slope is the field. In a polar (001) fluorite that line is fitted with a tail from each face, which falls to 31% a plane, so its field is the one that the middle would have without the faces' distortions. These ideal interfaces miss our marks against measured ones, which are rough, oxidised and full of defects. Our 52 barriers with HSE06's edges are a mean of 0.6 eV (28%) off, counting three that we couldn't calculate as wholly wrong, and their changes between electrodes 0.47 eV (94%), with 71% of signs right. In GaN the Fermi level always came out too near the valence band, by up to 1.2 eV. In our own tests, HSE06 in the whole stack differed from its edges alone by a mean of 0.15 eV, and by up to 0.7 (25%). An electrode twice as thick moved two stacks' barriers by up to 0.07 eV (3%), and Quantum ESPRESSO matched VASP's PBEsol barriers to a mean of 0.01 eV (under 1%). Faces of nearly the same energy can have very different barriers, and the search can miss a lower one. Between HfO₂, Hf₀.₅Zr₀.₅O₂ and ZrO₂ on one electrode, beyond the usual shift between those films, 30% of the barriers differed by over 0.25 eV (14% of their mean), and the worst by 2.5 eV, which can reverse the change on switching. So such a difference may come from the face that was found, and not from the film or electrode."], "members": [{"member": "at −2% strain", "r²SCAN+rVV10": 2.08, "PBEsol": 1.79, "LDA": 1.71, "RPBE": 1.86, "TASK": 2.44}, {"member": "at −1% strain", "r²SCAN+rVV10": 2.02, "PBEsol": 1.76, "LDA": 1.7, "RPBE": 1.82, "TASK": 2.37}, {"member": "at the polar bulk's lattice", "note": "The film is reconstructed at the face that the polarisation points towards, which can move a barrier by several tenths of an eV.", "r²SCAN+rVV10": 1.49, "PBEsol": 1.26, "LDA": 1.2, "RPBE": 1.33, "TASK": 1.8}, {"member": "at +1% strain", "note": "The film is reconstructed at the face that the polarisation points towards, which can move a barrier by several tenths of an eV.", "r²SCAN+rVV10": 1.29, "PBEsol": 1.1, "LDA": 1.05, "RPBE": 1.16, "TASK": 1.57}, {"member": "at +2% strain", "note": "The film is reconstructed at the face that the polarisation points towards, which can move a barrier by several tenths of an eV.", "r²SCAN+rVV10": 1.58, "PBEsol": 1.37, "LDA": 1.32, "RPBE": 1.43, "TASK": 1.88}], "agreement": {"margin": 0.05, "all methods": {"on_each_member's_sign": {"agree": 5, "disagree": 0}, "on_each_pair's_order": {"agree": 9, "disagree": 0, "too_close_to_tell": 1}}, "PBEsol against r²SCAN+rVV10": {"on_each_member's_sign": {"agree": 5, "disagree": 0}, "on_each_pair's_order": {"agree": 9, "disagree": 0, "too_close_to_tell": 1}, "mean_difference": -0.236, "mean_absolute_difference_as_percent_of_the_mean_size": 13.9, "mean_absolute_difference_in_changes_between_members_as_percent_of_their_mean_size": 11.8}, "LDA against r²SCAN+rVV10": {"on_each_member's_sign": {"agree": 5, "disagree": 0}, "on_each_pair's_order": {"agree": 9, "disagree": 0, "too_close_to_tell": 1}, "mean_difference": -0.296, "mean_absolute_difference_as_percent_of_the_mean_size": 17.5, "mean_absolute_difference_in_changes_between_members_as_percent_of_their_mean_size": 15.2}, "RPBE against r²SCAN+rVV10": {"on_each_member's_sign": {"agree": 5, "disagree": 0}, "on_each_pair's_order": {"agree": 9, "disagree": 0, "too_close_to_tell": 1}, "mean_difference": -0.172, "mean_absolute_difference_as_percent_of_the_mean_size": 10.2, "mean_absolute_difference_in_changes_between_members_as_percent_of_their_mean_size": 10.9}, "TASK against r²SCAN+rVV10": {"on_each_member's_sign": {"agree": 5, "disagree": 0}, "on_each_pair's_order": {"agree": 10, "disagree": 0}, "mean_difference": 0.32, "mean_absolute_difference_as_percent_of_the_mean_size": 18.9, "mean_absolute_difference_in_changes_between_members_as_percent_of_their_mean_size": 10.0}}}, {"quantity": "the electron barrier at the top electrode, with the polarisation pointing away from it, with HSE06's band edges, in eV", "methods_and_checks": ["Each is a shorted, periodic stack at 0 K, relaxed in r²SCAN+rVV10 in VASP from one domain, with interfaces that the learned potential PET-MAD proposed. The other methods are single points on that structure. The electrodes are strained onto the film, by amounts and in cells that can differ between members. An alloy is one ordered arrangement. A stack with an electrode of pure Fe, Co or Ni has collinear spin, and any other has no spin, even if it's magnetic. A barrier is the distance from the Fermi level to the film's band edge, extrapolated to its outermost cations along the straight line of the electrostatic potential at its middle's atoms, whose slope is the field. In a polar (001) fluorite that line is fitted with a tail from each face, which falls to 31% a plane, so its field is the one that the middle would have without the faces' distortions. The values with HSE06's edges are r²SCAN+rVV10's, moved by HSE06's shift of the edge in the film's bulk, so for one bulk their changes are r²SCAN+rVV10's own. These ideal interfaces miss our marks against measured ones, which are rough, oxidised and full of defects. Our 52 barriers with HSE06's edges are a mean of 0.6 eV (28%) off, counting three that we couldn't calculate as wholly wrong, and their changes between electrodes 0.47 eV (94%), with 71% of signs right. In GaN the Fermi level always came out too near the valence band, by up to 1.2 eV. In our own tests, HSE06 in the whole stack differed from its edges alone by a mean of 0.15 eV, and by up to 0.7 (25%). An electrode twice as thick moved two stacks' barriers by up to 0.07 eV (3%), and Quantum ESPRESSO matched VASP's PBEsol barriers to a mean of 0.01 eV (under 1%). Faces of nearly the same energy can have very different barriers, and the search can miss a lower one. Between HfO₂, Hf₀.₅Zr₀.₅O₂ and ZrO₂ on one electrode, beyond the usual shift between those films, 30% of the barriers differed by over 0.25 eV (14% of their mean), and the worst by 2.5 eV, which can reverse the change on switching. So such a difference may come from the face that was found, and not from the film or electrode."], "members": [{"member": "at −2% strain", "HSE06's edges on r²SCAN+rVV10's line-up": 2.24}, {"member": "at −1% strain", "HSE06's edges on r²SCAN+rVV10's line-up": 2.27}, {"member": "at the polar bulk's lattice", "note": "The film is reconstructed at the face that the polarisation points towards, which can move a barrier by several tenths of an eV.", "HSE06's edges on r²SCAN+rVV10's line-up": 1.99}, {"member": "at +1% strain", "note": "The film is reconstructed at the face that the polarisation points towards, which can move a barrier by several tenths of an eV.", "HSE06's edges on r²SCAN+rVV10's line-up": 1.94}, {"member": "at +2% strain", "note": "The film is reconstructed at the face that the polarisation points towards, which can move a barrier by several tenths of an eV.", "HSE06's edges on r²SCAN+rVV10's line-up": 1.87}]}, {"quantity": "the electron barrier at the top electrode, with the polarisation pointing away from it, in eV", "methods_and_checks": ["Each is a shorted, periodic stack at 0 K, relaxed in r²SCAN+rVV10 in VASP from one domain, with interfaces that the learned potential PET-MAD proposed. The other methods are single points on that structure. The electrodes are strained onto the film, by amounts and in cells that can differ between members. An alloy is one ordered arrangement. A stack with an electrode of pure Fe, Co or Ni has collinear spin, and any other has no spin, even if it's magnetic. A barrier is the distance from the Fermi level to the film's band edge, extrapolated to its outermost cations along the straight line of the electrostatic potential at its middle's atoms, whose slope is the field. In a polar (001) fluorite that line is fitted with a tail from each face, which falls to 31% a plane, so its field is the one that the middle would have without the faces' distortions. These ideal interfaces miss our marks against measured ones, which are rough, oxidised and full of defects. Our 52 barriers with HSE06's edges are a mean of 0.6 eV (28%) off, counting three that we couldn't calculate as wholly wrong, and their changes between electrodes 0.47 eV (94%), with 71% of signs right. In GaN the Fermi level always came out too near the valence band, by up to 1.2 eV. In our own tests, HSE06 in the whole stack differed from its edges alone by a mean of 0.15 eV, and by up to 0.7 (25%). An electrode twice as thick moved two stacks' barriers by up to 0.07 eV (3%), and Quantum ESPRESSO matched VASP's PBEsol barriers to a mean of 0.01 eV (under 1%). Faces of nearly the same energy can have very different barriers, and the search can miss a lower one. Between HfO₂, Hf₀.₅Zr₀.₅O₂ and ZrO₂ on one electrode, beyond the usual shift between those films, 30% of the barriers differed by over 0.25 eV (14% of their mean), and the worst by 2.5 eV, which can reverse the change on switching. So such a difference may come from the face that was found, and not from the film or electrode."], "members": [{"member": "at −2% strain", "r²SCAN+rVV10": 1.83, "PBEsol": 1.54, "LDA": 1.47, "RPBE": 1.61, "TASK": 2.17}, {"member": "at −1% strain", "r²SCAN+rVV10": 1.85, "PBEsol": 1.58, "LDA": 1.52, "RPBE": 1.65, "TASK": 2.2}, {"member": "at the polar bulk's lattice", "note": "The film is reconstructed at the face that the polarisation points towards, which can move a barrier by several tenths of an eV.", "r²SCAN+rVV10": 1.57, "PBEsol": 1.33, "LDA": 1.27, "RPBE": 1.39, "TASK": 1.89}, {"member": "at +1% strain", "note": "The film is reconstructed at the face that the polarisation points towards, which can move a barrier by several tenths of an eV.", "r²SCAN+rVV10": 1.51, "PBEsol": 1.27, "LDA": 1.22, "RPBE": 1.33, "TASK": 1.82}, {"member": "at +2% strain", "note": "The film is reconstructed at the face that the polarisation points towards, which can move a barrier by several tenths of an eV.", "r²SCAN+rVV10": 1.44, "PBEsol": 1.21, "LDA": 1.17, "RPBE": 1.28, "TASK": 1.75}], "agreement": {"margin": 0.05, "all methods": {"on_each_member's_sign": {"agree": 5, "disagree": 0}, "on_each_pair's_order": {"agree": 7, "disagree": 0, "too_close_to_tell": 3}}, "PBEsol against r²SCAN+rVV10": {"on_each_member's_sign": {"agree": 5, "disagree": 0}, "on_each_pair's_order": {"agree": 9, "disagree": 0, "too_close_to_tell": 1}, "mean_difference": -0.254, "mean_absolute_difference_as_percent_of_the_mean_size": 15.5, "mean_absolute_difference_in_changes_between_members_as_percent_of_their_mean_size": 13.2}, "LDA against r²SCAN+rVV10": {"on_each_member's_sign": {"agree": 5, "disagree": 0}, "on_each_pair's_order": {"agree": 7, "disagree": 0, "too_close_to_tell": 3}, "mean_difference": -0.31, "mean_absolute_difference_as_percent_of_the_mean_size": 18.9, "mean_absolute_difference_in_changes_between_members_as_percent_of_their_mean_size": 19.3}, "RPBE against r²SCAN+rVV10": {"on_each_member's_sign": {"agree": 5, "disagree": 0}, "on_each_pair's_order": {"agree": 8, "disagree": 0, "too_close_to_tell": 2}, "mean_difference": -0.188, "mean_absolute_difference_as_percent_of_the_mean_size": 11.5, "mean_absolute_difference_in_changes_between_members_as_percent_of_their_mean_size": 12.3}, "TASK against r²SCAN+rVV10": {"on_each_member's_sign": {"agree": 5, "disagree": 0}, "on_each_pair's_order": {"agree": 9, "disagree": 0, "too_close_to_tell": 1}, "mean_difference": 0.326, "mean_absolute_difference_as_percent_of_the_mean_size": 19.9, "mean_absolute_difference_in_changes_between_members_as_percent_of_their_mean_size": 9.6}}}, {"quantity": "the upward polarisation in the film's middle, as a share of the bulk's at the same strain, after relaxing from the upward state", "methods_and_checks": ["Each is a shorted, periodic stack at 0 K, relaxed in r²SCAN+rVV10 in VASP from one domain, with interfaces that the learned potential PET-MAD proposed. The other methods are single points on that structure. The electrodes are strained onto the film, by amounts and in cells that can differ between members. An alloy is one ordered arrangement. A stack with an electrode of pure Fe, Co or Ni has collinear spin, and any other has no spin, even if it's magnetic. The barriers' changes on switching also miss our mark. Eight are a mean of 0.7 eV (130%) from measured ones, which is worse than guessing no change. SrRuO₃'s screening length on BaTiO₃ is 2.1 and 3.4 times two measured ones. An electrode twice as thick moved two stacks' changes by 0.05 eV (14 and 10%). Faces of nearly the same energy can have very different barriers, and the search can miss a lower one. Between HfO₂, Hf₀.₅Zr₀.₅O₂ and ZrO₂ on one electrode, beyond the usual shift between those films, 30% of the barriers differed by over 0.25 eV (14% of their mean), and the worst by 2.5 eV, which can reverse the change on switching. So such a difference may come from the face that was found, and not from the film or electrode."], "members": [{"member": "at −2% strain", "r²SCAN+rVV10": 1.02}, {"member": "at −1% strain", "r²SCAN+rVV10": 1.02}, {"member": "at the polar bulk's lattice", "note": "The film is reconstructed at the face that the polarisation points towards, which can move a barrier by several tenths of an eV.", "r²SCAN+rVV10": 0.98}, {"member": "at +1% strain", "note": "The film is reconstructed at the face that the polarisation points towards, which can move a barrier by several tenths of an eV.", "r²SCAN+rVV10": 0.96}, {"member": "at +2% strain", "note": "The film is reconstructed at the face that the polarisation points towards, which can move a barrier by several tenths of an eV.", "r²SCAN+rVV10": 1.02}]}, {"quantity": "the top electrode's electron barrier with the polarisation pointing away from it, less that with it pointing towards it, in eV", "methods_and_checks": ["Each is a shorted, periodic stack at 0 K, relaxed in r²SCAN+rVV10 in VASP from one domain, with interfaces that the learned potential PET-MAD proposed. The other methods are single points on that structure. The electrodes are strained onto the film, by amounts and in cells that can differ between members. An alloy is one ordered arrangement. A stack with an electrode of pure Fe, Co or Ni has collinear spin, and any other has no spin, even if it's magnetic. A barrier is the distance from the Fermi level to the film's band edge, extrapolated to its outermost cations along the straight line of the electrostatic potential at its middle's atoms, whose slope is the field. In a polar (001) fluorite that line is fitted with a tail from each face, which falls to 31% a plane, so its field is the one that the middle would have without the faces' distortions. A cubic electrode on a perovskite starts from one registry in both polarities, and otherwise each polarity has its own lowest interfaces. A change in their bonding can outweigh the imperfect screening, and reverse the sign. The barriers' changes on switching also miss our mark. Eight are a mean of 0.7 eV (130%) from measured ones, which is worse than guessing no change. SrRuO₃'s screening length on BaTiO₃ is 2.1 and 3.4 times two measured ones. An electrode twice as thick moved two stacks' changes by 0.05 eV (14 and 10%). Faces of nearly the same energy can have very different barriers, and the search can miss a lower one. Between HfO₂, Hf₀.₅Zr₀.₅O₂ and ZrO₂ on one electrode, beyond the usual shift between those films, 30% of the barriers differed by over 0.25 eV (14% of their mean), and the worst by 2.5 eV, which can reverse the change on switching. So such a difference may come from the face that was found, and not from the film or electrode."], "members": [{"member": "at −2% strain", "r²SCAN+rVV10": -0.26, "PBEsol": -0.24, "LDA": -0.24, "RPBE": -0.24, "TASK": -0.27}, {"member": "at −1% strain", "r²SCAN+rVV10": -0.17, "PBEsol": -0.17, "LDA": -0.18, "RPBE": -0.18, "TASK": -0.17}, {"member": "at the polar bulk's lattice", "note": "The film is reconstructed at the face that the polarisation points towards, which can move a barrier by several tenths of an eV.", "r²SCAN+rVV10": 0.08, "PBEsol": 0.07, "LDA": 0.07, "RPBE": 0.06, "TASK": 0.08}, {"member": "at +1% strain", "note": "The film is reconstructed at the face that the polarisation points towards, which can move a barrier by several tenths of an eV.", "r²SCAN+rVV10": 0.21, "PBEsol": 0.17, "LDA": 0.17, "RPBE": 0.17, "TASK": 0.24}, {"member": "at +2% strain", "note": "The film is reconstructed at the face that the polarisation points towards, which can move a barrier by several tenths of an eV.", "r²SCAN+rVV10": -0.14, "PBEsol": -0.15, "LDA": -0.15, "RPBE": -0.15, "TASK": -0.13}], "agreement": {"margin": 0.05, "all methods": {"on_each_member's_sign": {"agree": 5, "disagree": 0}, "on_each_pair's_order": {"agree": 9, "disagree": 0, "too_close_to_tell": 1}}, "PBEsol against r²SCAN+rVV10": {"on_each_member's_sign": {"agree": 5, "disagree": 0}, "on_each_pair's_order": {"agree": 9, "disagree": 0, "too_close_to_tell": 1}, "mean_difference": -0.008, "mean_absolute_difference_as_percent_of_the_mean_size": 9.3, "mean_absolute_difference_in_changes_between_members_as_percent_of_their_mean_size": 10.9}, "LDA against r²SCAN+rVV10": {"on_each_member's_sign": {"agree": 5, "disagree": 0}, "on_each_pair's_order": {"agree": 9, "disagree": 0, "too_close_to_tell": 1}, "mean_difference": -0.01, "mean_absolute_difference_as_percent_of_the_mean_size": 10.5, "mean_absolute_difference_in_changes_between_members_as_percent_of_their_mean_size": 10.1}, "RPBE against r²SCAN+rVV10": {"on_each_member's_sign": {"agree": 5, "disagree": 0}, "on_each_pair's_order": {"agree": 9, "disagree": 0, "too_close_to_tell": 1}, "mean_difference": -0.012, "mean_absolute_difference_as_percent_of_the_mean_size": 11.6, "mean_absolute_difference_in_changes_between_members_as_percent_of_their_mean_size": 10.9}, "TASK against r²SCAN+rVV10": {"on_each_member's_sign": {"agree": 5, "disagree": 0}, "on_each_pair's_order": {"agree": 9, "disagree": 0, "too_close_to_tell": 1}, "mean_difference": 0.006, "mean_absolute_difference_as_percent_of_the_mean_size": 5.8, "mean_absolute_difference_in_changes_between_members_as_percent_of_their_mean_size": 7.6}}}, {"quantity": "the top electrode's effective screening length, in Å", "methods_and_checks": ["Each is a shorted, periodic stack at 0 K, relaxed in r²SCAN+rVV10 in VASP from one domain, with interfaces that the learned potential PET-MAD proposed. The other methods are single points on that structure. The electrodes are strained onto the film, by amounts and in cells that can differ between members. An alloy is one ordered arrangement. A stack with an electrode of pure Fe, Co or Ni has collinear spin, and any other has no spin, even if it's magnetic. A barrier is the distance from the Fermi level to the film's band edge, extrapolated to its outermost cations along the straight line of the electrostatic potential at its middle's atoms, whose slope is the field. In a polar (001) fluorite that line is fitted with a tail from each face, which falls to 31% a plane, so its field is the one that the middle would have without the faces' distortions. The effective screening length is ε₀ times the barrier's change on switching, over the displacement field's. A cubic electrode on a perovskite starts from one registry in both polarities, and otherwise each polarity has its own lowest interfaces. A change in their bonding can outweigh the imperfect screening, and reverse the sign. The barriers' changes on switching also miss our mark. Eight are a mean of 0.7 eV (130%) from measured ones, which is worse than guessing no change. SrRuO₃'s screening length on BaTiO₃ is 2.1 and 3.4 times two measured ones. An electrode twice as thick moved two stacks' changes by 0.05 eV (14 and 10%). Faces of nearly the same energy can have very different barriers, and the search can miss a lower one. Between HfO₂, Hf₀.₅Zr₀.₅O₂ and ZrO₂ on one electrode, beyond the usual shift between those films, 30% of the barriers differed by over 0.25 eV (14% of their mean), and the worst by 2.5 eV, which can reverse the change on switching. So such a difference may come from the face that was found, and not from the film or electrode."], "members": [{"member": "at −2% strain", "r²SCAN+rVV10": -0.018}, {"member": "at −1% strain", "r²SCAN+rVV10": -0.013}, {"member": "at the polar bulk's lattice", "note": "The film is reconstructed at the face that the polarisation points towards, which can move a barrier by several tenths of an eV.", "r²SCAN+rVV10": 0.007}, {"member": "at +1% strain", "note": "The film is reconstructed at the face that the polarisation points towards, which can move a barrier by several tenths of an eV.", "r²SCAN+rVV10": 0.02}, {"member": "at +2% strain", "note": "The film is reconstructed at the face that the polarisation points towards, which can move a barrier by several tenths of an eV.", "r²SCAN+rVV10": -0.012}]}, {"quantity": "the field along the polarisation, in MV/cm", "methods_and_checks": ["Each is a shorted, periodic stack at 0 K, relaxed in r²SCAN+rVV10 in VASP from one domain, with interfaces that the learned potential PET-MAD proposed. The other methods are single points on that structure. The electrodes are strained onto the film, by amounts and in cells that can differ between members. An alloy is one ordered arrangement. A stack with an electrode of pure Fe, Co or Ni has collinear spin, and any other has no spin, even if it's magnetic. A barrier is the distance from the Fermi level to the film's band edge, extrapolated to its outermost cations along the straight line of the electrostatic potential at its middle's atoms, whose slope is the field. In a polar (001) fluorite that line is fitted with a tail from each face, which falls to 31% a plane, so its field is the one that the middle would have without the faces' distortions. A cubic electrode on a perovskite starts from one registry in both polarities, and otherwise each polarity has its own lowest interfaces. A change in their bonding can outweigh the imperfect screening, and reverse the sign. The barriers' changes on switching also miss our mark. Eight are a mean of 0.7 eV (130%) from measured ones, which is worse than guessing no change. SrRuO₃'s screening length on BaTiO₃ is 2.1 and 3.4 times two measured ones. An electrode twice as thick moved two stacks' changes by 0.05 eV (14 and 10%). Faces of nearly the same energy can have very different barriers, and the search can miss a lower one. Between HfO₂, Hf₀.₅Zr₀.₅O₂ and ZrO₂ on one electrode, beyond the usual shift between those films, 30% of the barriers differed by over 0.25 eV (14% of their mean), and the worst by 2.5 eV, which can reverse the change on switching. So such a difference may come from the face that was found, and not from the film or electrode."], "members": [{"member": "at −2% strain", "r²SCAN+rVV10": 1.43, "PBEsol": 1.36, "LDA": 1.35, "RPBE": 1.36, "TASK": 1.51}, {"member": "at −1% strain", "r²SCAN+rVV10": 0.96, "PBEsol": 0.97, "LDA": 0.99, "RPBE": 0.99, "TASK": 0.98}, {"member": "at the polar bulk's lattice", "note": "The film is reconstructed at the face that the polarisation points towards, which can move a barrier by several tenths of an eV.", "r²SCAN+rVV10": -0.45, "PBEsol": -0.38, "LDA": -0.38, "RPBE": -0.37, "TASK": -0.48}, {"member": "at +1% strain", "note": "The film is reconstructed at the face that the polarisation points towards, which can move a barrier by several tenths of an eV.", "r²SCAN+rVV10": -1.23, "PBEsol": -0.99, "LDA": -0.98, "RPBE": -1.0, "TASK": -1.4}, {"member": "at +2% strain", "note": "The film is reconstructed at the face that the polarisation points towards, which can move a barrier by several tenths of an eV.", "r²SCAN+rVV10": 0.78, "PBEsol": 0.88, "LDA": 0.86, "RPBE": 0.86, "TASK": 0.77}], "agreement": {"margin": 0.3, "all methods": {"on_each_member's_sign": {"agree": 5, "disagree": 0}, "on_each_pair's_order": {"agree": 9, "disagree": 0, "too_close_to_tell": 1}}, "PBEsol against r²SCAN+rVV10": {"on_each_member's_sign": {"agree": 5, "disagree": 0}, "on_each_pair's_order": {"agree": 9, "disagree": 0, "too_close_to_tell": 1}, "mean_difference": 0.07, "mean_absolute_difference_as_percent_of_the_mean_size": 10.1, "mean_absolute_difference_in_changes_between_members_as_percent_of_their_mean_size": 10.5}, "LDA against r²SCAN+rVV10": {"on_each_member's_sign": {"agree": 5, "disagree": 0}, "on_each_pair's_order": {"agree": 9, "disagree": 0, "too_close_to_tell": 1}, "mean_difference": 0.07, "mean_absolute_difference_as_percent_of_the_mean_size": 10.5, "mean_absolute_difference_in_changes_between_members_as_percent_of_their_mean_size": 10.5}, "RPBE against r²SCAN+rVV10": {"on_each_member's_sign": {"agree": 5, "disagree": 0}, "on_each_pair's_order": {"agree": 9, "disagree": 0, "too_close_to_tell": 1}, "mean_difference": 0.07, "mean_absolute_difference_as_percent_of_the_mean_size": 10.1, "mean_absolute_difference_in_changes_between_members_as_percent_of_their_mean_size": 9.7}, "TASK against r²SCAN+rVV10": {"on_each_member's_sign": {"agree": 5, "disagree": 0}, "on_each_pair's_order": {"agree": 9, "disagree": 0, "too_close_to_tell": 1}, "mean_difference": -0.022, "mean_absolute_difference_as_percent_of_the_mean_size": 6.4, "mean_absolute_difference_in_changes_between_members_as_percent_of_their_mean_size": 8.2}}}]}